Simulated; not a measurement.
{"formula": "MgZnS2", "space_group": "Pna2_1", "property": "surface energy and band edges", "of": {"face": "(1 0 0)", "termination": "MgZnS2, with MgZnS2 at 1.13 Å beneath it as cut"}, "method": {"name": "r²SCAN on a slab, with HSE06 for the band edges that are marked so", "program": "dft", "known_error": "In our tests on ten faces, ionisation energies were on average 0.4 eV off in HSE06 and 0.8 in r²SCAN, and up to 1.1 and 1.7 too low (MgO), and seven faces' affinities 0.3 and 0.4 eV off on average, and up to 0.9 and 1.2; the surface energy is untested."}, "notes": ["The band edges are the crystal's own, and leave out the face's states in the gap.", "The cut breaks 4.0 Mg–S (2.44 Å) and 4.0 Zn–S (2.35 Å) bonds per nm², for the two new faces together.", "The slab is bare and stoichiometric. A learned potential (PET-OMat) chose its cut and starting positions, from which r²SCAN relaxed it, with its middle held. A reconstruction may have been missed.", "The remaining notes are on the crystal's structure and ground state.", "The gap in r²SCAN is typically 20 to 30% too narrow, by our tests."], "structure": {"cell": {"a": 6.774, "b": 7.842, "c": 6.363}, "sites": [["Mg", "4a", 0.0871, 0.1236, 0], ["Zn", "4a", 0.0802, 0.6258, 0.0021], ["S", "4a", 0.0743, 0.6183, 0.3703], ["S", "4a", 0.091, 0.1321, 0.3857]], "relaxed_in": "r²SCAN", "starting_structure": "a calculated one from the Alexandria database", "slab": {"atoms": 48, "thickness_A": 20.3, "surface_cell": {"a": 6.36, "b": 7.84, "gamma": 90.0}}}, "values": {"surface_energy_J_per_m2": 0.56, "ionisation_energy_eV": 6.56, "electron_affinity_eV": 3.07, "ionisation_energy_hse06_eV": 6.98, "electron_affinity_hse06_eV": 2.96, "gap_at_face_eV": 3.33, "filled_surface_states_above_valence_top_eV": 0.16, "tensile_surface_stress_averaged_over_directions_N_per_m": 0.0, "outer_atoms_move_out_from_slab_middle_A": {"S": 0.12, "Zn": -0.55, "Mg": -0.4}}, "ground_state": {"method": "r²SCAN", "program": "dft", "energy_above_hull_meV_per_atom": 23, "magnetic_order": "none"}, "run_times": {"this_property": ["The learned potential PET-OMat, first guess at the structure, which DFT may not use (16 atoms): 8 s on 4 vCPUs (AMD EPYC).", "The learned potential PET-OMat, screening and relaxations of candidate slabs, 3 runs (at most 128 atoms): from 25 s (1 face) to 4.5 min (13 faces) on 16 vCPUs (AMD EPYC), summing to 5.6 min.", "r²SCAN relaxation in a fixed cell, 10 runs (cell with vacuum): from 10 s (32 atoms, 9 k-points, 4 steps) to 41 s (48 atoms, 9 k-points, 5 steps) on 16 vCPUs, summing to 4.1 min.", "r²SCAN single point, 12 runs (cell with vacuum): from 12 s (48 atoms, 8 k-points) to 32 s (48 atoms, 12 k-points) on 16 vCPUs, summing to 4.3 min.", "r²SCAN single point, 8 runs: from 15 s (16 atoms, 48 k-points) to 37 s (32 atoms, 4 k-points, cell with vacuum) on 4 vCPUs (Intel Xeon), summing to 3.5 min.", "r²SCAN single point with band energies, 5 runs (48 atoms, cell with vacuum): from 45 s to 73 s (both of those: 12 k-points, bands at 20 k-points) on 16 vCPUs, summing to 5.2 min.", "r²SCAN single point with band energies, 2 runs (16 atoms, bands at 1 k-point): 10 s (3×3×3 k-mesh) and 11 s (24 k-points) on 4 vCPUs (Intel Xeon).", "HSE06 single point, 6 runs: from 10 s (16 atoms, 3×3×3 k-mesh) to 45 s (32 atoms, 4 k-points, cell with vacuum) on 16 vCPUs, summing to 3.1 min.", "Together these used 6.2 vCPU-hours.", "These runs were for 5 cuts of its faces together."]}}